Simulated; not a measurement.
{"formula": "Zr4BN2", "space_group": "Cmcm", "property": "Bader charges", "method": {"name": "r²SCAN, with Bader's analysis of the density", "program": "our DFT code", "known_error": "In our tests on over 100 crystals, our DFT code's and VASP's mean charges of an element differed by 0.01 e in the median, and by about 0.3 e at most, in perchlorates, where our DFT code's match a calculation with all the electrons."}, "notes": ["Sites are numbered by element in the order of the structure's list, and are given only where an element's atoms differ by 0.05 e or more.", "A Bader charge is not an oxidation state: in a salt it's usually smaller, and in an alloy it also counts how the atoms share the space.", "Our own script averages the atoms' charges, and gives any maximum of the density on a bond between two like atoms of a non-metal or metalloid to those atoms.", "Electrons between the atoms, as in an electride, count as an atom's unless the density has a maximum there."], "values": {"mean_charges_e": {"Zr": 1.5, "B": -2.09, "N": -1.96}, "charges_of_unlike_sites_e": {"Zr1": 1.63, "Zr2": 1.39, "Zr3": 1.5}, "mean_basin_volumes_Å3": {"Zr": 14.1, "B": 18.2, "N": 12.6}}, "structure": {"cell": {"a": 3.328, "b": 10.737, "c": 11.173}, "sites": [["Zr", "4a", 0, 0, 0], ["Zr", "4c", 0, 0.445, 0.25], ["Zr", "8f", 0, 0.2703, 0.6153], ["B", "4c", 0, 0.1077, 0.25], ["N", "8f", 0, 0.365, 0.0635]], "relaxed_in": "r²SCAN", "starting_structure": "a calculated one from the Alexandria database"}, "ground_state": {"method": "r²SCAN", "program": "our DFT code", "energy_above_hull_meV_per_atom": 56, "magnetic_order": "none"}, "run_times": {"this_property": ["Our DFT code, r²SCAN single point with Bader charges (14 atoms, 450 k-points): 12 s on 16 vCPUs (AMD EPYC)."]}}